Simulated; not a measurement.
{"formula": "CuAlZrS4", "space_group": "Imma", "property": "Bader charges", "method": {"name": "r²SCAN, with Bader's analysis of the density", "program": "our DFT code", "known_error": "In our tests on over 100 crystals, our DFT code's and VASP's mean charges of an element differed by 0.01 e in the median, and by about 0.3 e at most, in perchlorates, where our DFT code's match a calculation with all the electrons."}, "notes": ["Sites are numbered by element in the order of the structure's list, and are given only where an element's atoms differ by 0.05 e or more.", "A Bader charge is not an oxidation state: in a salt it's usually smaller, and in an alloy it also counts how the atoms share the space.", "Our own script averages the atoms' charges, and gives any maximum of the density on a bond between two like atoms of a non-metal or metalloid to those atoms.", "The remaining notes are on the crystal's structure and ground state.", "r²SCAN puts Cu's and Ag's filled d levels too high, so such a compound's gap is typically 0.6 to 1.1 eV too narrow, and can close."], "structure": {"cell": {"a": 7.148, "b": 7.246, "c": 10.286}, "sites": [["Cu", "4e", 0, 0.25, 0.633], ["Al", "4c", 0.25, 0.25, 0.25], ["Zr", "4a", 0, 0, 0], ["S", "8h", 0, 0.0229, 0.2498], ["S", "8i", 0.2497, 0.25, 0.4929]], "relaxed_in": "r²SCAN", "starting_structure": "a calculated one from the Alexandria database"}, "values": {"mean_charges_e": {"Cu": 0.61, "Al": 2.35, "Zr": 2.2, "S": -1.29}, "charges_of_unlike_sites_e": {"S1": -1.35, "S2": -1.23}, "mean_basin_volumes_Å3": {"Cu": 14.2, "Al": 4.8, "Zr": 12.2, "S": 25.5}}, "ground_state": {"method": "r²SCAN", "program": "our DFT code", "energy_above_hull_meV_per_atom": 46, "magnetic_order": "none"}, "run_times": {"this_property": ["Our DFT code, r²SCAN single point with Bader charges (14 atoms, 144 k-points): 30 s on 4 vCPUs (AMD EPYC)."]}}